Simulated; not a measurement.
{"title": "First ligand exchange, on hydroxylated α-Al₂O₃(0001), with 15.3 bridging OH per nm²: PO(OMe)₃ binds at O–H and loses OMe as MeOH", "sort": "first ligand exchange", "process": "Steps of this sort occur in a precursor's half-cycle of atomic layer deposition. These molecules and this surface are one of many combinations that were calculated for comparison, and need not be a working process.", "equation": "O–H* + PO(OMe)₃ → O–PO(OMe)₂* + MeOH", "notation": "A star marks what is bound to the surface. OMe is methoxo.", "surface": "hydroxylated α-Al₂O₃(0001), with 15.3 bridging OH per nm²", "molecules": ["PO(OMe)₃, trimethyl phosphate", "MeOH, methanol"], "series": [{"series": "on several surfaces: PO(OMe)₃ binds at X–H and loses OMe as MeOH", "what_changes": "the surface", "here": "hydroxylated α-Al₂O₃(0001), with 15.3 bridging OH per nm²"}, {"series": "on hydroxylated α-Al₂O₃(0001), with 15.3 bridging OH per nm²: POL₃ binds at O–H and loses L as HL", "what_changes": "the ligand L", "here": "OMe"}], "method": {"slab": "The slab was cut from the bulk crystal, with 4 Al–O₃–Al layers, of which the lowest is held. Each outer Al was replaced by three H. Its back is bare and relaxed. The cell has r²SCAN+rVV10's own lattice constants. For this record DFT relaxed all but the 35 held atoms of the slab's 154 (Al₄₉H₂₁O₈₄), in a periodic cell of 12.58 by 12.58 Å at 120° (1.37 nm²) that is 25 Å high. Any DFT that went into making the slab beforehand, as for its lattice constants, was done in our DFT code, another plane-wave PAW code.", "dft": "Plane-wave PAW DFT in VASP 6.6.1, with a cutoff of 500 eV, the Γ point alone, Gaussian smearing of 0.01 eV and a dipole correction. Each gas is one molecule in a box, at the same cutoff. The PAW datasets are VASP's Al, C_GW_new, H_GW, O_GW_new and P_h, whose projectors are applied in real space on slabs. Structures were converged on r²SCAN+rVV10's own forces, to 0.03 eV/Å unless a doubt says otherwise, by our optimiser, in which a learned potential only chooses the next point. Each energy is then a single point from a fresh start, with its total moment held at a whole number. Where a closed shell on a slab had orbitals that polarise easily, or a narrow gap, a start with opposed moments was tried too, and a triplet if that won, if the gap was narrow or, in r²SCAN+rVV10, if one atom had filled and empty levels close together. A molecule with a small gap was tried at other total moments. Other methods began from r²SCAN+rVV10's moments, and on a slab kept an open shell's total. The lowest state is given, and that search can miss a lower one. The values in HSE06-D3(BJ), rev-vdW-DF2 and RPBE are such single points on r²SCAN+rVV10's structures, and not those methods' own minima or saddles. RPBE has no dispersion term, so can put a state that dispersion binds, as it does a large adsorbed molecule, far too high. Short launches in RPBE start each run, seed its spins, and print the charges of r²SCAN+rVV10's orbitals, which they then hold still. Their energies and forces, of which VASP can warn, aren't used.", "search": "Paths were searched with the potential PET-MAD (PET-MAD-S 1.6, learned from r²SCAN without spin), with D3(BJ) added. From 18 choices of reacting atoms it relaxed 220 poses with the bonds half made, tried to climb from 40 of them to saddles, and drove the bonds from 20 other starts, and found 24 paths, repeats included. The choices were of these sorts: at an OH bonded to two Al, with that group's own hydrogen; at an OH bonded to two Al, with the proton of a neighbour, an OH bonded to two Al. A second learned potential made 192 further searches for saddles and relaxed 200 poses of the adsorbed gas. 7 of the lowest paths were then tried in DFT. The record gives one that runs downhill from the gas if there is one, and otherwise the lowest, preferring those without side reactions. Each saddle has a negative curvature in DFT, and was followed down on both sides. A lower path, or another reaction altogether, may exist. Any barrier between the gas and the path's start wasn't searched for in DFT.", "zero_point_terms": "They are harmonic, from the vibrations of 17 atoms at and around the reacting bonds, with all the others held. Each is for r²SCAN+rVV10's own states, and needn't suit a method whose value is between others. None is given for a value whose free molecule isn't wholly among those atoms. DFT's are from central differences of 0.03 Å, which soften the turning of an X–H, so that a free H₂'s or HF's reads up to about 200i cm⁻¹. "}, "known_errors": ["This sort of step missed our check against measurements. Against 4 measured apparent activation energies, of silanes with silica's OH and of water with Al–CH₃, with zero-point terms added, r²SCAN+rVV10 was off by 0.27 eV on average (31% of their mean size), and too low in 2. On the same structures the error was 0.26 eV (30%) in HSE06-D3(BJ), 0.28 eV (33%) in rev-vdW-DF2, 0.48 eV (56%) in RPBE. Of 5 differences over 0.3 eV between those cases, r²SCAN+rVV10 had the right sign in 3, and was off by 0.45 eV (55%) on average. One reference was measured in supercritical CO₂, and one is our slope through two measured rates. No barrier of a metal precursor, or on a nitride, was checked. As a rough test of energies, one molecule's ligand exchanges in r²SCAN+rVV10 released this share of a whole cycle's measured heat, which includes the film's condensation: 72% for Al₂O₃. These checks, and any counts of repeated searches, are from calculations in our DFT code, another code. On our DFT code's structures for 81 cases, VASP's barriers and energies differed from that code's by a mean 0.016 eV in r²SCAN+rVV10 (1.4% of their mean size), by 0.009 eV or less in HSE06-D3(BJ) and RPBE (under 1%), and by 0.031 eV in rev-vdW-DF2 (3%). In the 38 quickest of 64 cases that were repeated whole, r²SCAN+rVV10's values differed by a median 0.013 eV (1%). But three of those searches ended with another path or site, and had values up to fourfold, or 1.5 eV, apart.", "In 97 random steps of this kind, searched with one potential, a second search with twice the tries found a path more than 0.1 eV lower, or one with no barrier, in 16, where barriers averaged 0.9 eV. Three slower ones hadn't ended, and neither search can find a mechanism that wasn't among its routes.", "In our DFT code, a finer k-mesh moved barriers and reaction energies by under 0.01 eV on average (under 1%), and by 0.17 eV at most.", "Energies are electronic ones, extrapolated to no smearing, with no zero-point, thermal or entropy terms and no spin–orbit coupling. They hold for this slab and coverage, and the slab's size wasn't varied for this case."], "doubts": ["Some of these results are doubtful; see the notes after them."], "reacting_bonds": {"site_and_mechanism": "at an OH bonded to two Al, with the proton of a neighbour, an OH bonded to two Al", "bonds_to_form": ["H144–O163", "P155–O128"], "bonds_to_break": ["O124–H144", "P155–O163"], "pairs_that_the_search_drew_together": ["H151–O124"], "bonds_free_to_break_or_stay": ["O128–H151"]}, "outcome": "Two saddles were found on the path.", "values": [{"quantity": "barrier", "definition": "The energy of saddle 1 less that of the adsorbed complex. It's the path's largest rise from a minimum to a later saddle. The path itself starts 0.23 eV above the latter, and no barrier between those two was calculated. In RPBE, another of the path's saddles or minima gives a larger value, which is the one given.", "eV": {"r²SCAN+rVV10": 1.78, "HSE06-D3(BJ)": 1.76, "rev-vdW-DF2": 1.59, "RPBE": 2.16}, "agreement": "The slab's 3 methods with dispersion span 0.19 eV, or 11% of r²SCAN+rVV10's value.", "zero_point_term_to_add_eV": {"r²SCAN+rVV10": -0.05}}, {"quantity": "saddle's energy from the gas", "definition": "The energy of saddle 1 less that of the reactants apart. It's negative where the saddle lies below the gas's level. In RPBE, another of the path's saddles or minima gives a larger value, which is the one given.", "eV": {"r²SCAN+rVV10": 0.94, "HSE06-D3(BJ)": 0.88, "rev-vdW-DF2": 0.86, "RPBE": 2.43}, "agreement": "The slab's 3 methods with dispersion agree on the sign, and span 0.08 eV, or 9% of r²SCAN+rVV10's value. RPBE, without dispersion, has the same sign as r²SCAN+rVV10."}, {"quantity": "reverse barrier", "definition": "The energy of saddle 1 less that of the path's end. It's the largest such rise on the way back from the path's end. In RPBE, another of the path's saddles or minima gives a larger value, which is the one given.", "eV": {"r²SCAN+rVV10": 2.11, "HSE06-D3(BJ)": 2.18, "rev-vdW-DF2": 1.94, "RPBE": 2.25}, "agreement": "The slab's 3 methods with dispersion span 0.24 eV, or 11% of r²SCAN+rVV10's value.", "zero_point_term_to_add_eV": {"r²SCAN+rVV10": -0.02}}, {"quantity": "largest rise", "definition": "Each method's own largest rise from one state to a later one, between the reactants and the products, among the states that it calculated. In r²SCAN+rVV10 it's from the adsorbed complex to saddle 1.", "eV": {"r²SCAN+rVV10": 1.78, "HSE06-D3(BJ)": 1.76, "rev-vdW-DF2": 1.59, "RPBE": 2.43}, "agreement": "The slab's 3 methods with dispersion span 0.19 eV, or 11% of r²SCAN+rVV10's value.", "zero_point_term_to_add_eV": {"r²SCAN+rVV10": -0.05}}, {"quantity": "adsorption energy", "definition": "The energy of the adsorbed complex less that of the reactants apart. It's negative where the gas binds, before it reacts. Only places near the reacting sites were searched.", "eV": {"r²SCAN+rVV10": -0.84, "HSE06-D3(BJ)": -0.88, "rev-vdW-DF2": -0.73, "RPBE": 0.27}, "agreement": "The slab's 3 methods with dispersion agree on the sign, and span 0.15 eV, or 18% of r²SCAN+rVV10's value. RPBE, without dispersion, has the opposite sign to r²SCAN+rVV10."}, {"quantity": "reaction energy", "definition": "The energy of the products apart less that of the reactants apart. It's negative where the step releases energy. The surface after was relaxed from this path's end, and may not be in its lowest form.", "eV": {"r²SCAN+rVV10": -0.62, "HSE06-D3(BJ)": -0.77, "rev-vdW-DF2": -0.56, "RPBE": 0.23}, "agreement": "The slab's 3 methods with dispersion agree on the sign, and span 0.21 eV, or 34% of r²SCAN+rVV10's value. RPBE, without dispersion, has the opposite sign to r²SCAN+rVV10."}, {"quantity": "reaction energy to the lowest product found", "definition": "The same equation's energy, to the lowest product of a separate search over sites and conformers, which a learned potential proposed and DFT relaxed. No path to that product was calculated. This case's series take this value. Its route or site, before it relaxed: at an OH bonded to two Al, with that group's own hydrogen. In it O128 is bonded to P155, Al109 and Al100; P155 is bonded to O156, O128, O158 and O168.", "eV": {"r²SCAN+rVV10": -0.7, "HSE06-D3(BJ)": -0.86, "rev-vdW-DF2": -0.64, "RPBE": 0.13}, "agreement": "The slab's 3 methods with dispersion agree on the sign, and span 0.22 eV, or 31% of r²SCAN+rVV10's value. RPBE, without dispersion, has the opposite sign to r²SCAN+rVV10."}, {"quantity": "reaction energy before anything leaves", "definition": "The energy of the path's end less that of the reactants apart.", "eV": {"r²SCAN+rVV10": -1.16, "HSE06-D3(BJ)": -1.3, "rev-vdW-DF2": -1.08, "RPBE": 0.18}, "agreement": "The slab's 3 methods with dispersion agree on the sign, and span 0.22 eV, or 19% of r²SCAN+rVV10's value. RPBE, without dispersion, has the opposite sign to r²SCAN+rVV10."}, {"quantity": "desorption energy of what leaves", "definition": "The energy of the products apart less that of the path's end. It includes the surface's relaxation afterwards, and no barrier to it was searched for.", "eV": {"r²SCAN+rVV10": 0.54, "HSE06-D3(BJ)": 0.53, "rev-vdW-DF2": 0.52, "RPBE": 0.06}, "agreement": "The slab's 3 methods with dispersion agree on the sign, and span 0.02 eV, or 4% of r²SCAN+rVV10's value. RPBE, without dispersion, has the same sign as r²SCAN+rVV10.", "zero_point_term_to_add_eV": {"r²SCAN+rVV10": -0.04}}], "rate_constants": {"about": "log₁₀ of rates in s⁻¹ over one saddle at one site, by harmonic transition-state theory. Each takes its method's energies, and r²SCAN+rVV10's quantum vibrations of the atoms that the zero-point terms cover, with those under 50 cm⁻¹ raised to that. The spread is that of the methods with dispersion. It isn't the whole error, since tunnelling, other paths, anharmonic motion and the other atoms' entropy are left out. None is given where a barrier is too low for the theory, or from a molecule that the method binds by under 3kT. They haven't been checked against measurements, and aren't rates of growth or etching.", "tables": [{"of": "From the adsorbed complex over saddle 1. The molecule can desorb instead, so this doesn't rank gases by how readily they react. In RPBE another saddle or minimum gives a larger rise, so there the step is probably slower.", "rates": [{"celsius": 100, "log10_per_second": {"r²SCAN+rVV10": -11.2, "HSE06-D3(BJ)": -10.9, "rev-vdW-DF2": -8.6, "RPBE": null}, "spread_in_decades": 2.6}, {"celsius": 200, "log10_per_second": {"r²SCAN+rVV10": -6.3, "HSE06-D3(BJ)": -6.0, "rev-vdW-DF2": -4.2, "RPBE": null}, "spread_in_decades": 2.1}, {"celsius": 300, "log10_per_second": {"r²SCAN+rVV10": -3.1, "HSE06-D3(BJ)": -2.9, "rev-vdW-DF2": -1.3, "RPBE": null}, "spread_in_decades": 1.8}, {"celsius": 400, "log10_per_second": {"r²SCAN+rVV10": -0.8, "HSE06-D3(BJ)": -0.6, "rev-vdW-DF2": 0.7, "RPBE": null}, "spread_in_decades": 1.5}]}, {"of": "Backwards from the path's end over saddle 1. The molecule can desorb instead, so this doesn't rank gases by how readily they react. In RPBE another saddle or minimum gives a larger rise, so there the step is probably slower.", "rates": [{"celsius": 100, "log10_per_second": {"r²SCAN+rVV10": -16.8, "HSE06-D3(BJ)": -17.8, "rev-vdW-DF2": -14.5, "RPBE": null}, "spread_in_decades": 3.3}, {"celsius": 200, "log10_per_second": {"r²SCAN+rVV10": -10.9, "HSE06-D3(BJ)": -11.7, "rev-vdW-DF2": -9.1, "RPBE": null}, "spread_in_decades": 2.6}, {"celsius": 300, "log10_per_second": {"r²SCAN+rVV10": -7.1, "HSE06-D3(BJ)": -7.7, "rev-vdW-DF2": -5.6, "RPBE": null}, "spread_in_decades": 2.1}, {"celsius": 400, "log10_per_second": {"r²SCAN+rVV10": -4.3, "HSE06-D3(BJ)": -4.9, "rev-vdW-DF2": -3.1, "RPBE": null}, "spread_in_decades": 1.8}]}]}, "notes": ["Where two minima follow each other on the path, the saddle between them wasn't located. They can differ in conformation or in bonding.", "The first search's path had its top at +0.94 eV from the reactants apart in r²SCAN+rVV10, and a saddle at which none of the step's bonds was clearly changing. So the search was repeated from another seed. That gave a path whose saddles and end reach -1.40 eV, and whose last energy, with any further reactions, is -0.63 eV. It was less sound or not clearly better, so this record gives the first. The first's last energy is -0.62 eV.", "HSE06-D3(BJ)'s exact exchange is on VASP's coarser grid (PRECFOCK = Fast). "], "states": {"about": "All of these are r²SCAN+rVV10's, unless a key names another method. An atom's number is its place in the cell, and a bonded neighbour is any atom within about 1.3 times the sum of the covalent radii, which at a saddle can be a mere contact. Energies count from the surface before the step, with any arriving gas far away. An imaginary wavenumber is from DFT's curvature along a direction that the optimiser's model gave, so its size is roughly a lower limit. Stiff vibrations are the harmonic ones above 1300 cm⁻¹, of the atoms around the reacting bonds alone. A slab's gap and edges are those of the whole thin slab at its k-points, surface states and underside included, so they aren't the material's own. Where a molecule has no bound empty level, its LUMO is a state of its box. The dipole is the whole cell's, and is positive where its positive end is on top. Bader's charges are from VASP's smooth valence density, in basins that critic2 found, and in tests lay up to 0.23 e from those of our DFT code (about 6% of Si's, and 10% of H's). ", "in_order": [{"state": "the surface before the step", "is": "a minimum", "lengths_Å": {"O124–H144": 0.96, "H151–O124": 2.08, "O128–H151": 0.97}, "stiff_vibrations_per_cm": [3583, 3870], "bonded_neighbours_Å": {"O124": "H144 0.96, Al110 1.82, Al103 1.93", "O128": "H151 0.97, Al109 1.82, Al100 1.92", "H144": "O124 0.96", "H151": "O128 0.97"}, "bader_charges_e": {"O124": -1.47, "O128": -1.53, "H144": 0.63, "H151": 0.68}, "gap_eV": {"r²SCAN+rVV10": 4.97, "HSE06-D3(BJ)": 5.65}, "band_edges_from_the_vacuum_eV": {"r²SCAN+rVV10": {"highest_filled": -5.57, "lowest_empty": -0.6}, "HSE06-D3(BJ)": {"highest_filled": -6.32, "lowest_empty": -0.67}}, "dipole_e_Å": 0.85}, {"state": "the arriving gas", "is": "a molecule of PC₃H₉O₄", "lengths_Å": {"P155–O163": 1.58}, "stiff_vibrations_per_cm": [1461, 1483, 1493, 3027, 3109, 3142], "bonded_neighbours_Å": {"P155": "O156 1.46, O168 1.58, O158 1.58, O163 1.58", "O163": "C162 1.44, P155 1.58"}, "bader_charges_e": {"P155": 3.69, "O163": -1.35}, "homo_lumo_gap_eV": {"r²SCAN+rVV10": 6.92, "HSE06-D3(BJ)": 7.53}}, {"state": "the adsorbed complex", "is": "a minimum off the path, the lowest that was found with the gas whole, which may lie at another site", "energy_eV": -0.84, "lengths_Å": {"P155–O163": 1.57, "O156–H135": 1.91, "O156–H141": 2.08}, "stiff_vibrations_per_cm": [1469, 1475, 1478, 3032, 3129, 3146, 3716, 3826], "bonded_neighbours_Å": {"H135": "O114 0.97", "H141": "O121 0.97", "P155": "O156 1.47, O163 1.57, O168 1.57, O158 1.59", "O156": "P155 1.47", "O163": "C162 1.45, P155 1.57"}, "bader_charges_e": {"H135": 0.67, "H141": 0.66, "P155": 3.7, "O156": -1.47, "O163": -1.35, "sum over the atoms from the gas": 0.02}, "gap_eV": {"r²SCAN+rVV10": 4.74, "HSE06-D3(BJ)": 5.28}, "dipole_e_Å": 1.26}, {"state": "the path's start", "is": "a minimum", "energy_eV": -0.61, "lengths_Å": {"H144–O163": 5.68, "P155–O128": 3.41, "O124–H144": 0.96, "P155–O163": 1.59, "H151–O124": 2.07, "O128–H151": 0.97}}, {"state": "saddle 1", "is": "a saddle", "energy_eV": 0.94, "lengths_Å": {"H144–O163": 3.7, "P155–O128": 1.72, "O124–H144": 0.96, "P155–O163": 1.65, "H151–O124": 2.39, "O128–H151": 1.02}, "angles_deg": {"O124–H144–O163": 122, "P155–O163–H144": 81, "O163–P155–O128": 128, "H151–O128–P155": 113}, "bonded_neighbours_Å": {"O124": "H144 0.96, Al110 1.81, Al103 1.91", "O128": "H151 1.02, P155 1.72, Al109 2.13", "H144": "O124 0.96", "H151": "O128 1.02", "P155": "O156 1.49, O163 1.65, O128 1.72, O168 1.74, O158 1.75", "O163": "C162 1.43, P155 1.65"}, "bader_charges_e": {"O124": -1.48, "O128": -1.48, "H144": 0.65, "H151": 0.69, "P155": 3.63, "O163": -1.33}, "gap_eV": {"r²SCAN+rVV10": 5.2, "HSE06-D3(BJ)": 5.96}, "dipole_e_Å": 0.61, "other_bonds_since_the_reactants": "Al100–O128 parted"}, {"state": "intermediate 1", "is": "a minimum", "energy_eV": 0.65, "lengths_Å": {"H144–O163": 2.98, "P155–O128": 1.69, "O124–H144": 0.96, "P155–O163": 1.62, "H151–O124": 2.36, "O128–H151": 1.03}, "other_bonds_since_the_reactants": "Al100–O128 parted"}, {"state": "intermediate 2", "is": "a minimum", "energy_eV": 0.6, "lengths_Å": {"H144–O163": 1.91, "P155–O128": 1.58, "O124–H144": 0.98, "P155–O163": 1.68, "H151–O124": 1.03, "O128–H151": 2.3}, "other_bonds_since_the_reactants": "Al100–O128 parted"}, {"state": "saddle 2", "is": "a saddle", "energy_eV": 0.8, "lengths_Å": {"H144–O163": 1.22, "P155–O128": 1.56, "O124–H144": 1.21, "P155–O163": 1.91, "H151–O124": 0.99, "O128–H151": 2.29}, "angles_deg": {"O124–H144–O163": 169, "P155–O163–H144": 109, "O163–P155–O128": 98, "H151–O128–P155": 105}, "imaginary_wavenumber_per_cm": 418, "bonded_neighbours_Å": {"O124": "H151 0.99, H144 1.21, Al110 1.89, Al103 2.08", "O128": "P155 1.56, Al109 1.89, Al100 2.36", "H144": "O124 1.21, O163 1.22", "H151": "O124 0.99", "P155": "O156 1.50, O128 1.56, O168 1.74, O158 1.74, O163 1.91", "O163": "H144 1.22, C162 1.43, P155 1.91"}, "bader_charges_e": {"O124": -1.46, "O128": -1.58, "H144": 0.65, "H151": 0.68, "P155": 3.55, "O163": -1.22}, "gap_eV": {"r²SCAN+rVV10": 4.85, "HSE06-D3(BJ)": 5.68}, "dipole_e_Å": 0.56, "other_bonds_since_the_reactants": "Al100–O128 parted"}, {"state": "the path's end", "is": "a minimum", "energy_eV": -1.16, "lengths_Å": {"H144–O163": 0.99, "P155–O128": 1.52, "O124–H144": 1.75, "P155–O163": 4.41, "H151–O124": 0.97, "O128–H151": 2.29}, "bonded_neighbours_Å": {"O124": "H151 0.97, Al110 1.83, Al103 1.94", "O128": "P155 1.52, Al109 1.90, Al100 2.34", "H144": "O163 0.99", "H151": "O124 0.97", "P155": "O156 1.47, O128 1.52, O168 1.60, O158 1.60", "O163": "H144 0.99, C162 1.42"}, "bader_charges_e": {"O124": -1.5, "O128": -1.57, "H144": 0.66, "H151": 0.67, "P155": 3.69, "O163": -1.22}, "gap_eV": {"r²SCAN+rVV10": 5.09, "HSE06-D3(BJ)": 5.75}, "dipole_e_Å": 0.81, "other_bonds_since_the_reactants": "Al100–O128 parted"}, {"state": "the surface after the step", "is": "a minimum", "lengths_Å": {"P155–O128": 1.53, "H151–O124": 0.97, "O128–H151": 2.31}, "stiff_vibrations_per_cm": [3641], "bonded_neighbours_Å": {"O124": "H151 0.97, Al110 1.81, Al103 1.89", "O128": "P155 1.53, Al109 1.90, Al100 2.23", "H151": "O124 0.97", "P155": "O156 1.48, O128 1.53, O168 1.59, O158 1.60"}, "bader_charges_e": {"O124": -1.5, "O128": -1.59, "H151": 0.66, "P155": 3.7}, "gap_eV": {"r²SCAN+rVV10": 5.08, "HSE06-D3(BJ)": 5.73}, "band_edges_from_the_vacuum_eV": {"r²SCAN+rVV10": {"highest_filled": -5.57, "lowest_empty": -0.48}, "HSE06-D3(BJ)": {"highest_filled": -6.33, "lowest_empty": -0.61}}, "dipole_e_Å": 0.85}, {"state": "the leaving gas", "is": "a molecule of CH₄O", "lengths_Å": {"H144–O163": 0.96}, "stiff_vibrations_per_cm": [1368, 1466, 1488, 1501, 2982, 3037, 3104, 3794], "bonded_neighbours_Å": {"H144": "O163 0.96", "O163": "H144 0.96, C162 1.42"}, "bader_charges_e": {"H144": 0.61, "O163": -1.17}, "homo_lumo_gap_eV": {"r²SCAN+rVV10": 6.38, "HSE06-D3(BJ)": 7.04}}]}, "structures": {"about": "Positions in Å of the reacting groups and the atoms that hold them, with the vacuum along +z. The slab is periodic in its plane, so two bonded atoms may be printed a cell apart. The minima and saddles are r²SCAN+rVV10's.", "the path's start": "Al100 1.80 5.19 11.39; Al103 5.39 8.29 11.38; Al109 3.58 3.14 11.70; Al110 2.68 7.80 11.72; O124 4.22 7.32 12.56; O128 3.18 4.65 12.62; H144 4.38 7.54 13.47; H151 3.93 5.27 12.65; P155 2.15 4.44 15.86; O156 1.58 3.32 15.10; C157 0.37 6.29 15.44; O158 1.77 5.90 15.43; H159 -0.21 5.65 14.78; H160 -0.01 6.26 16.47; H161 0.35 7.30 15.05; C162 1.09 3.23 17.95; O163 1.74 4.38 17.39; H164 0.43 3.58 18.74; H165 1.84 2.56 18.37; H166 0.52 2.70 17.18; C167 4.53 3.43 15.88; O168 3.71 4.60 15.83; H169 5.53 3.74 15.57; H170 4.58 3.05 16.91; H171 4.15 2.65 15.22", "saddle 1": "Al100 1.69 5.23 11.22; Al103 5.40 8.30 11.40; Al109 3.62 3.05 11.71; Al110 2.70 7.76 11.73; O124 4.25 7.32 12.56; O128 3.54 4.55 13.22; H144 4.39 7.53 13.48; H151 4.43 4.98 13.01; P155 3.37 4.14 14.88; O156 2.88 2.76 15.17; C157 0.94 5.04 15.75; O158 1.86 4.98 14.66; H159 0.89 4.07 16.27; H160 1.22 5.83 16.45; H161 -0.04 5.27 15.33; C162 3.47 4.61 17.51; O163 3.65 5.11 16.19; H164 2.67 5.17 18.01; H165 4.40 4.74 18.07; H166 3.20 3.55 17.50; C167 5.77 3.32 15.89; O168 5.09 3.87 14.77; H169 6.71 2.91 15.52; H170 5.99 4.10 16.63; H171 5.18 2.52 16.36", "saddle 2": "Al100 1.70 5.20 11.32; Al103 5.44 8.32 11.35; Al109 3.59 3.11 11.74; Al110 2.68 7.76 11.70; O124 4.23 7.20 12.63; O128 3.27 4.53 12.95; H144 3.98 6.86 13.76; H151 4.59 6.31 12.38; P155 3.28 4.49 14.51; O156 2.86 3.26 15.26; C157 1.24 5.48 15.98; O158 1.74 5.29 14.67; H159 1.21 4.53 16.52; H160 1.86 6.20 16.53; H161 0.23 5.89 15.89; C162 4.94 6.67 15.64; O163 3.82 6.30 14.83; H164 4.78 7.70 15.95; H165 5.88 6.60 15.08; H166 5.00 6.03 16.52; C167 5.44 3.35 15.77; O168 4.99 4.22 14.73; H169 6.52 3.50 15.83; H170 4.97 3.59 16.72; H171 5.21 2.31 15.54", "the path's end": "Al100 1.71 5.21 11.31; Al103 5.41 8.31 11.40; Al109 3.59 3.08 11.72; Al110 2.71 7.77 11.71; O124 4.24 7.33 12.61; O128 3.26 4.51 12.92; H144 4.54 7.89 14.24; H151 4.52 6.40 12.58; P155 3.28 4.33 14.44; O156 2.98 3.02 15.03; C157 2.26 5.88 16.29; O158 2.26 5.48 14.91; H159 2.29 5.00 16.94; H160 3.12 6.54 16.48; H161 1.34 6.43 16.46; C162 5.85 7.92 15.71; O163 4.74 8.45 15.02; H164 6.31 8.72 16.30; H165 6.60 7.53 15.01; H166 5.56 7.11 16.40; C167 5.35 4.23 16.07; O168 4.70 4.86 14.95; H169 6.42 4.42 15.96; H170 4.99 4.66 17.00; H171 5.15 3.15 16.07"}, "notes_on_the_results": {"doubts": ["At saddle 1 none of the step's own bonds is clearly forming or breaking: each is either well beyond a bond's length or little changed by the unstable mode, in which H165 moves most. So it's either a very loose saddle or that of another motion on the way, such as a group's turning. Values that rest on it are this path's, and a better path may lie lower."]}, "run_times": ["search for the step's paths with the learned potential PET-MAD and D3(BJ), 2 runs (171 atoms): 16,733 to 17,364 s each on 16 vCPUs (AMD EPYC, Intel Xeon).", "first guesses at the step's saddles with the learned potential PET-MAD and D3(BJ), 2 runs (171 atoms): 522 to 863 s each on 16 vCPUs (AMD EPYC, Intel Xeon).", "searches for saddles and their ends with a learned potential, and not DFT, 6 runs (171 atoms): 46 to 524 s each on one shared H100.", "turning groups about their bonds, with no energies, 2 runs: 3 to 5 s each on 4 vCPUs (AMD EPYC, Intel Xeon).", "relaxations with a learned potential, and not DFT, 3 runs (165 to 171 atoms): 39 to 53 s each on one shared H100.", "checks of the proposed structures with the learned potential PET-MAD and D3(BJ), 3 runs (171 atoms): 59 to 4,614 s each on 8 vCPUs (AMD EPYC, Intel Xeon).", "r²SCAN+rVV10 relaxation in VASP, with the learned potential PET-MAD choosing the steps, 16 runs (154 to 171 atoms): 396 to 1,282 s each on 32 vCPUs (AMD EPYC, Intel Xeon).", "r²SCAN+rVV10 single point in VASP, after a rough start in RPBE, 24 runs (154 to 171 atoms): 261 to 689 s each on 32 vCPUs (AMD EPYC, Intel Xeon).", "r²SCAN+rVV10 relaxation of a molecule in VASP, with the learned potential PET-MAD choosing the steps, 4 runs (6 to 17 atoms): 65 to 2,266 s each on 8 vCPUs (AMD EPYC, Intel Xeon).", "r²SCAN+rVV10 single point of a molecule in VASP, after a rough start in RPBE, 4 runs (6 to 17 atoms): 89 to 160 s each on 8 vCPUs (AMD EPYC, Intel Xeon).", "r²SCAN+rVV10 search for saddles and their ends in VASP, with the learned potential PET-MAD choosing the steps, 2 runs (171 atoms): 17,147 to 20,276 s each on 32 vCPUs (AMD EPYC).", "search for the lowest product with the learned potential PET-MAD and D3(BJ) (171 atoms): 557 s on 16 vCPUs (Intel Xeon).", "relaxations with the learned potential PET-MAD and D3(BJ) (165 atoms): 311 s on 16 vCPUs (AMD EPYC).", "rev-vdW-DF2 single point in VASP, after a rough start in RPBE, 10 runs (154 to 171 atoms): 290 to 388 s each on 16 vCPUs (AMD EPYC, Intel Xeon).", "RPBE single point in VASP, after a rough start in RPBE, 10 runs (154 to 171 atoms): 199 to 337 s each on 16 vCPUs (AMD EPYC, Intel Xeon).", "HSE06-D3(BJ) single point in VASP, after a rough start in RPBE, 10 runs (154 to 171 atoms): 748 to 1,818 s each on 32 vCPUs (AMD EPYC, Intel Xeon).", "rev-vdW-DF2 single point of a molecule in VASP, after a rough start in RPBE, 3 runs (6 to 17 atoms): 28 to 111 s each on 8 vCPUs (AMD EPYC, Intel Xeon).", "RPBE single point of a molecule in VASP, after a rough start in RPBE, 3 runs (6 to 17 atoms): 22 to 57 s each on 8 vCPUs (AMD EPYC, Intel Xeon).", "HSE06-D3(BJ) single point of a molecule in VASP, after a rough start in RPBE, 3 runs (6 to 17 atoms): 31 to 87 s each on 8 vCPUs (AMD EPYC, Intel Xeon).", "r²SCAN+rVV10 force constants by finite differences in VASP, 9 runs (154 to 171 atoms): 7,041 to 24,551 s each on 32 vCPUs (AMD EPYC, Intel Xeon).", "r²SCAN+rVV10 force constants by finite differences in VASP, 3 runs (6 to 17 atoms): 866 to 4,153 s each on 8 vCPUs (AMD EPYC, Intel Xeon)."]}